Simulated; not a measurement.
{"formula": "Li2ZnSnS4", "space_group": "Pc", "property": "spontaneous polarisation and its reversal", "method": {"name": "r²SCAN, by the Berry phase along a path from a relaxed non-polar structure, at 0 K", "program": "The DFT code, with our own scripts for that structure, the path, the branch and the barrier", "known_error": "The error of these figures isn't known, since our tests against measurement counted no such run."}, "notes": ["Of six far references that were found, DFT was given only the two that a learned potential, PET-OMat, chose after relaxing each itself. No value here is the potential's.", "References were sought only in the crystal's primitive cell. An antipolar order that needs a larger cell wasn't tried, and could lie far lower, even below the crystal.", "The search can miss a real ferroelectric, as in our tests it did NaNO₂, which reverses by turning its groups.", "Where a cation has a lone pair, as Pb, Bi and Sn can, r²SCAN can greatly overstate the polar distortion, as it did in PbTiO₃ and Sn₂P₂S₆.", "The values leave out spin–orbit coupling.", "The remaining notes are on the crystal's structure and ground state.", "The gap in r²SCAN is typically 20 to 30% too narrow, by our tests."], "caution": "Some of these results are doubtful; see the notes after them.", "values": {"spontaneous_polarisation_μC_per_cm2": null, "switching_barrier_upper_bound_meV_per_atom": null, "polar_well_depth_upper_bound_meV_per_atom": null, "ideal_switching_field_upper_bound_MV_per_cm": null}, "structure": {"cell": {"a": 6.393, "b": 6.734, "c": 10.211, "beta": 128.72}, "sites": [["Li", "2a", 0, 0.1633, 0], ["Li", "2a", 0.253, 0.3346, 0.7535], ["Zn", "2a", 0.7475, 0.3263, 0.2506], ["Sn", "2a", 0.4989, 0.1724, 0.5024], ["S", "2a", 0.116, 0.1799, 0.4964], ["S", "2a", 0.3832, 0.3271, 0.2529], ["S", "2a", 0.6262, 0.1657, 0.0087], ["S", "2a", 0.866, 0.3446, 0.7487]], "relaxed_in": "r²SCAN", "starting_structure": "a calculated one from the Materials Project"}, "ground_state": {"method": "r²SCAN", "program": "dft", "energy_above_hull_meV_per_atom": 0, "magnetic_order": "none"}, "notes_on_the_results": {"notes": ["This run failed a check, so its figures are only in these notes, as calculated, and aren't given as values. The route that was found is so long and so high that it says little of the crystal's own polarisation.", "The polarisation came out as 16.0 μC/cm², along +a. The polarisation is the change from the reference, a non-polar structure halfway to the reversed crystal, on the one branch that the Berry phase follows over 11 points of a path from there to the crystal, which are interpolated and not relaxed. It is the charge that this route carries, and one that moves other atoms, or turns whole molecules, can give another size or the opposite sign.", "Relaxed with its symmetry held, the reference has space group P2/c, and came out 187 meV per atom above the crystal.", "With its own axes and origin, it has a = 6.395 Å, b = 6.524 Å, c = 9.78 Å and beta = 129.85°, with Li at 2a (0, 0, 0), Li at 2f (0.5, 0.4989, 0.25), Zn at 2e (0, 0.4867, 0.25), Sn at 2d (0.5, 0, 0), S at 2e (0, 0.8313, 0.25), S at 2f (0.5, 0.1472, 0.25) and S at 4g (0.2635, 0.3017, 0.4993).", "From the reference to the crystal, the crystal's sites move along the polarisation by Li1 +0.82, Li2 −0.78, Zn −0.79, Sn +0.80, S1 −0.10, S2 +0.06, S3 +0.07 and S4 −0.02 Å, measured from the mean of the S atoms. The largest shift in any direction is 1.41 Å, of Sn.", "Barrier to reversal: at most 205 meV per atom, at 57% of the way from the crystal to the reference. The points between the two are interpolated and not relaxed, so the hump may be far smaller or absent on a better path, and another route could be easier. Without the hump, the barrier would be the reference's own height.", "No switching field is given, since the polarisation, as interpolated over 8 even steps, grows only slowly along part of the path, or falls there.", "The path has a gap at every point that was calculated, and the reference's is 0.85 eV.", "Another reference, in space group Pban, lies 146 meV per atom above the crystal, so the polar well is at most that deep. Its unrelaxed path's barrier is 523 meV per atom. By that route the polarisation would be 63.5 μC/cm² along [1 0 −0.33], since other atoms end in other places, and so more or less charge is carried across the crystal.", "The search found only far references, which take a large shear, or a shift of over 1.2 Å for some atom or 0.56 Å as a root mean square. A real crystal may well not switch by so long a route."]}, "run_times": {"this_property": ["The learned potential PET-OMat, screening of polarisation-switching paths (16 atoms, 6 paths): 25 s on 4 vCPUs (Intel Xeon).", "r²SCAN relaxation, 5 runs (16 atoms): from 8 s (72 k-points, 4 steps) to 12 s (36 k-points, 12 steps) on 16 vCPUs (AMD EPYC), summing to 48 s.", "r²SCAN single point (16 atoms, 120 k-points): 7 s on 16 vCPUs (AMD EPYC).", "r²SCAN single point with band energies, 2 runs (16 atoms): 9 s (72 k-points, bands at 133 k-points) and 11 s (36 k-points, bands at 84 k-points) on 16 vCPUs (AMD EPYC).", "r²SCAN single point with band energies, 2 runs (16 atoms, bands at 5 k-points): 10 s (36 k-points) and 27 s (72 k-points) on 4 vCPUs (Intel Xeon).", "r²SCAN single point with Berry-phase polarisation, 21 runs (16 atoms, 180 k-points): 8 to 23 s each on 16 vCPUs, summing to 4.6 min.", "Together these used 98 vCPU-minutes."]}}